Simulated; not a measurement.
{"formula": "ScAu5Zn6", "space_group": "Immm", "property": "orbital make-up of the electronic states", "method": {"name": "r²SCAN, with Löwdin's projections of the states", "program": "our DFT code", "known_error": "In our tests on 61 crystals, our DFT code and VASP agreed within 0.05 eV on a centre and 1 point on a share nine times in ten, but another choice of orbitals often changes a share by 10 to 60% of itself, and typically moves a centre by 0.1 eV, or by 0.3 for an early metal's d and 0.7 for a metal's p."}, "notes": ["Our DFT code projects the states on free atoms' orbitals, made orthogonal by Löwdin's method, and our own script averages over energy, so counts and shares are approximate.", "A shell's centre is the mean energy of the middle 80% of its filled states, over all its element's atoms, and its marks are the means around their 10% and 90% points. Its count includes its share of the bonds, so a formally empty shell has one too.", "In our tests against measurement (in arXiv:1505.05245 and arXiv:2007.11150), r²SCAN put the d states of Zn and Cd 1.6 to 3.2 eV too high.", "Energies are from the Fermi level, and states are counted down to −12 eV, or −17 for Sc 3d and Zn 3d. A shell may have gaps between its marks, so its centre is a mean and needn't be a level. Weight in a distant band can pull a mark far out, and the centre too.", "Densities of states are of both spins, and are converged to about 5%, except beside narrow peaks and in dips. Those at the Fermi level are averaged over about 0.1 eV, so beside a steep edge they take in its tail.", "The d shell of Sc is wide enough to take in part of the neighbours' states, so its weight in the filled states and at the Fermi level can be too high.", "These states are calculated without spin–orbit coupling, which would split Au 5d."], "caution": "Some of these results are doubtful; see the notes after them.", "values": {"filled_shells": {"Sc 3d": {"electrons_per_atom": 2.2, "centre_eV": -2.4, "lower_mark_eV": -6.6, "upper_mark_eV": -0.3}, "Au 5d": {"electrons_per_atom": 9.7, "centre_eV": -5.29, "lower_mark_eV": -7.2, "upper_mark_eV": -4.0}, "Zn 3d": {"electrons_per_atom": 10.0, "centre_eV": -7.9, "lower_mark_eV": -8.3, "upper_mark_eV": -7.0}}, "states_at_the_fermi_level_per_eV_per_atom": 0.28, "mean_states_per_eV_per_atom_in_ranges_from_the_fermi_level": {"−1.5 to 0 eV": 0.28, "−0.3 to 0 eV": 0.26, "0 to 0.3 eV": 0.32, "0 to 1.5 eV": 0.38}, "shares_at_the_fermi_level_percent": {"Sc 3d": 25, "Au 5d": 9, "Zn 3d": 1, "the rest": 64}, "states_at_the_fermi_level_per_eV_per_atom_of_its_element": {"Sc 3d": 0.87, "Au 5d": 0.064, "Zn 3d": 0.006}}, "structure": {"cell": {"a": 4.308, "b": 7.252, "c": 12.363}, "sites": [["Sc", "2a", 0, 0, 0], ["Au", "2d", 0.5, 0, 0.5], ["Au", "4i", 0, 0, 0.3105], ["Au", "4j", 0.5, 0, 0.1478], ["Zn", "4h", 0, 0.2191, 0.5], ["Zn", "8l", 0, 0.2772, 0.1707]], "relaxed_in": "r²SCAN", "starting_structure": "a calculated one from the Alexandria database"}, "ground_state": {"method": "r²SCAN", "program": "our DFT code", "energy_above_hull_meV_per_atom": 66, "magnetic_order": "none"}, "notes_on_the_results": {"notes": ["Within 1.5 eV of the Fermi level the density of states, per eV and atom and averaged over about 0.1 eV, is highest (0.44) at +1.00 eV. Within 1.5 eV of the Fermi level it is lowest (0.24) at −1.45 eV.", "The rest of the states lies in shells that aren't named, such as most elements' outer s, or in no orbital, as between the atoms. At the Fermi level it is so large that the named shells are a poor description. Most metals' empty p shells aren't projected on, so their neighbours' counts and shares take in part of that weight."]}, "run_times": {"this_property": ["Our DFT code, r²SCAN single point with density of states (12 atoms, 9×9×9 k-mesh, 16×16×16 k-mesh for the density of states): 82 s on 16 vCPUs (Intel Xeon)."]}}